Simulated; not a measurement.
{"formula": "La3NiGaS7", "space_group": "P6_3", "property": "band gap", "method": {"name": "HSE06, without phonons or spin–orbit coupling", "program": "dft", "known_error": "In our tests on 44 magnetic insulators of 3d metals, HSE06 missed the measured gap, mostly an edge of absorption, by 0.7 eV on average, and was usually too wide."}, "notes": ["HSE06's band edges were sought on its k-mesh, at points where the ground state's bands lie at or near their edges, and where its own levels pointed to a narrower gap. So a place that symmetry doesn't fix is usually taken from those bands, and is only rough.", "HSE06 can open a false gap in a magnetic chalcogenide, pnictide or intermetallic compound of V, Cr, Fe, Co or Ni that is really a metal, or make a real gap far too wide: in one of our tests three times the measured one.", "Excitations within a partly filled d shell can absorb light far below this gap.", "Coordinates of k are in the reciprocal axes of the conventional cell.", "The remaining notes are on the crystal's structure and ground state.", "r²SCAN can choose the wrong magnetic order, or give one to a crystal that really has none."], "values": {"band_gap_eV": 2.93, "gap_type": "indirect", "valence_top_at": "Γ", "conduction_bottom_at": "L", "least_direct_gap_eV": 3.06, "least_direct_gap_at": "near k = (0, 0, 0.25)"}, "structure": {"cell": {"a": 10.135, "c": 6.134}, "sites": [["La", "6c", 0.146, 0.3736, 0], ["Ni", "2a", 0, 0, 0.3056], ["Ga", "2b", "1/3", "2/3", 0.4215], ["S", "2b", "1/3", "2/3", 0.7862], ["S", "6c", 0.0889, 0.2229, 0.5646], ["S", "6c", 0.0966, 0.5763, 0.2766]], "relaxed_in": "r²SCAN", "starting_structure": "a guess, made by putting other elements into a known structure and scaling its cell"}, "ground_state": {"method": "r²SCAN", "program": "dft", "energy_above_hull_meV_per_atom": 0, "band_gap_eV": 1.66, "magnetic_order": "antiferromagnetic"}, "run_times": {"this_property": ["HSE06 single point with band energies (24 atoms, 16 k-points, bands at 2 k-points, spin-polarised): 2.5 min on 16 vCPUs (AMD EPYC)."]}}